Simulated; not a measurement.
{"formula": "V5Mn4Fe", "space_group": "P4/mmm", "property": "magnetic moments under pressure", "method": {"name": "r²SCAN, from cells of slightly less and more volume with the shape and atoms relaxed, at 0 K", "program": "dft", "known_error": "In our tests of r²SCAN on three strongly magnetic metals, the net moment's fall with pressure was within 12% of the measured one in two of them, but three times too small in YFe₂, and in 29 crystals whose d ln m/d ln V was 1 or more, another meta-GGA found no magnetic order in half, and typically differed by a factor of two in the rest."}, "notes": ["r²SCAN can give V, Cr or Mn moments that are too large, or that the real metal lacks, and may then make it far too soft. In one test, on ten metals in which a third or more of the atoms were of those elements and had at least 1 μB, three bulk moduli were 24 to 43% below the measured ones, and the rest within 18%.", "The remaining notes are on the crystal's structure and ground state.", "r²SCAN puts the magnetic metals Cr, Fe and Co too low in energy beside many of their compounds, so one that has been made can seem unstable, most of all where that element is among its competing phases.", "r²SCAN can give a metal moments that are too large, or that the real one lacks, and can choose the wrong order.", "r²SCAN's large moments on V made several metals' volumes over 5% too large in our tests."], "structure": {"cell": {"a": 2.973, "c": 14.997}, "sites": [["V", "1a", 0, 0, 0], ["V", "2g", 0, 0, 0.2003], ["V", "2g", 0, 0, 0.4017], ["Mn", "2h", 0.5, 0.5, 0.0998], ["Mn", "2h", 0.5, 0.5, 0.2993], ["Fe", "1d", 0.5, 0.5, 0.5]], "relaxed_in": "r²SCAN", "starting_structure": "a calculated one from the Open Quantum Materials Database"}, "values": {"log_moment_slope_with_log_volume": 1.73, "hydrostatic_bulk_modulus_GPa": 96.2}, "ground_state": {"method": "r²SCAN", "program": "dft", "energy_above_hull_meV_per_atom": 6, "magnetic_order": "ferrimagnetic"}, "notes_on_the_results": {"notes": ["With 2% less and more volume (steps of 0.02 in ln V), and the shape and atoms relaxed, in the same magnetic order, the pressure changes by +1.99 and −1.85 GPa, which is a bulk modulus of 96.2 GPa. Each 1% of volume changes a by 0.35% and c by 0.30%.", "The integral of the spin density's size, which is 2.59 μB per atom, changes by −3.57% when squeezed and by +3.34% when stretched, so d ln m/d ln V is 1.73. The net moment changes by −0.068 and +0.054 μB per formula unit."]}, "run_times": {"this_property": ["r²SCAN relaxation in a fixed cell, 5 runs (10 atoms, 676 k-points, spin-polarised): from 8 s (1 step) to 28 s (3 steps) on 16 vCPUs (AMD EPYC), summing to 96 s."]}}